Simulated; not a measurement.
{"formula": "NaSbS2", "space_group": "C2/c", "property": "point defect", "of": {"defect": "F on S's site"}, "method": {"name": "r²SCAN supercell at one k-point, searched from several starting structures in PBEsol, corrected for its size, and set against HSE06's band edges", "program": "VASP 6.6.1, with our DFT code for the band edges and the permittivity, and pydefect 0.10.1 for the correction", "known_error": "Twenty donors' levels were 0.15 eV from measured ones on average, but the seven deeper than 0.1 eV were 0.4 off and the worst 1.4; formation energies were 0.5 eV off for Schottky and Frenkel pairs, nearly all in halides, and a like calculation of neutral oxygen vacancies was 0.8 eV off."}, "notes": ["F₂ is taken as no richer than at 1000 K and 1 bar, and all else is at 0 K.", "Only the nearest neighbours are listed, so longer bonds may be left out.", "The remaining notes are on the crystal's structure and ground state.", "The gap in r²SCAN is typically 20 to 30% too narrow, by our tests."], "caution": "Some of these results are doubtful; see the notes after them.", "values": {"host_band_gap_eV": 1.57, "stable_charges": [1, -1], "further_charges_may_be_stable": true, "transition_levels": [{"charges": "+1/-1", "above_valence_band_eV": 0.9, "below_conduction_band_eV": 0.68}], "formation_energy_with_fermi_level_at_valence_band_top_eV": {"+1": 0.2, "-1": 1.99}, "formation_energy_with_fermi_level_in_mid_gap_eV": 0.98, "growth_for_these_energies": {"favours_the_defect": "most", "chemical_potentials_from_elements_at_0_K_eV": {"F": -3.68, "S": -0.51}, "in_equilibrium_with": ["elemental Sb", "solid NaF from the Materials Project", "solid Sb₂S₃ from the Materials Project"]}}, "structure": {"cell": {"a": 8.285, "b": 8.328, "c": 6.863, "beta": 124.58}, "sites": [["Na", "4e", 0, 0.1343, 0.25], ["Sb", "4e", 0, 0.6015, 0.25], ["S", "8f", 0.2213, 0.4114, 0.2407]], "relaxed_in": "r²SCAN", "starting_structure": "a measured one from the Crystallography Open Database"}, "ground_state": {"method": "r²SCAN", "program": "our DFT code", "energy_above_hull_meV_per_atom": 0, "magnetic_order": "none"}, "notes_on_the_results": {"notes": ["Charges from +1 to −1 were calculated, in a supercell of 48 atoms whose images lie 10.8 Å apart. There, at one mean-value k-point, away from Γ, VASP relaxed 14 defect structures with PBEsol, and then, with r²SCAN, the best at each charge that the defect held. A relaxation stops, often at its first step in the second functional, once it is predicted to gain under 4 meV more in the first or 8 meV in the second, and that gain is counted. One that runs out of steps may have up to 50 meV left. The size correction (after Kumagai and Oba) uses a static permittivity of 9 to 54 by axis. Of two sites it is on the one that is lowest at a charge of +1, by 0.02 eV in PBEsol. Its other charges were started only there, and on another site its levels may differ.", "Aligned by the mean electrostatic potential, HSE06's valence-band top lies 0.24 eV below r²SCAN's, and its conduction-band bottom 0.16 eV above r²SCAN's, whose gap is 1.18 eV with the supercell's settings. These values leave out spin–orbit coupling, which narrows the ground state's gap by 0.05 eV. Unless it is said below, a deep level stays put while those edges move, so its depth changes by that edge's shift.", "The level (+1/−1) is where those two charges cross, but the charge 0 may be stable between them, since the search for a trapped electron found only one that has at most a quarter of its orbital on any one atom, and whose depth this method can't give. Such a carrier can still be a small polaron that one atom shares with its neighbours. By r²SCAN or r²SCAN+rVV10, with the self-interaction taken out, most that we examined had over two thirds of their orbital on seven atoms. The charge of −1 may not be stable at all, since the state at a charge of 0 may lie lower.", "At a charge of +1, it has 1 Sb at 2.03 Å and 2 Na at 2.57 to 3.09 Å, where S had 2 Sb at 2.45 to 2.78 Å and 3 Na at 2.92 to 2.97 Å (of which 1 Na is now 3.23 Å away and 1 Sb is now 3.36 Å away), and lies 0.6 Å off the site. At a charge of −1, it has 3 Na at 2.24 to 3.09 Å and 1 Sb at 2.30 Å, where S had 2 Sb at 2.45 to 2.78 Å and 3 Na at 2.92 to 2.97 Å (of which 2 Sb are now 3.17 to 3.60 Å away), and lies 1.3 Å off the site.", "These further numbers aren't settled. A state at a charge of 0 isn't counted, since a carrier might trap itself more deeply. If it is counted, then by r²SCAN's own states, at +1, 0 and −1, the metastable (+1/0) lies 0.18 eV below the conduction-band bottom. At a charge of 0 the search for a trapped electron found one that is bound by 0.50 eV, but only 21% of it lies on its leading atom. The distortion that traps the electron costs 0.99 eV, so that its light would peak at 0.09 eV.", "The remaining notes are on the crystal's structure and ground state.", "The crystal's relaxation began in space group P-1 with 8 atoms in the primitive cell, and ended within 0.03 Å of the higher symmetry of space group C2/c."]}, "run_times": {"this_property": ["Our DFT code, r²SCAN single point, 2 runs (8 atoms): 5 s (4×4×4 k-mesh) and 21 s (240 k-points) on 4 vCPUs (Intel Xeon 6975P-C).", "Our DFT code, r²SCAN single point with band energies, 2 runs (8 atoms): 7 s (100 k-points, bands at 4 k-points) and 15 s (4×4×4 k-mesh, bands at 198 k-points) on 4 vCPUs (Intel Xeon 6975P-C).", "Our DFT code, HSE06 single point with band energies (8 atoms, 100 k-points, bands at 2 k-points): 1.7 min on 16 vCPUs (AMD EPYC).", "Our DFT code, r²SCAN DFPT Γ-point phonons, permittivity and Born charges with their ground state (8 atoms, 150 k-points, 448-point k-mesh for the density and further k-points of its own for the field's response): 2.0 min on 16 vCPUs (AMD EPYC).", "pydefect, finite-size charge corrections, 16 runs: 2 to 4 s each on 4 vCPUs (AMD EPYC), summing to 41 s.", "Its runs, timed or not, include those on the perfect crystal, and any on an element, but not those behind its hull of competing phases."]}}